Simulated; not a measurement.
{"formula": "RbHf2Br9", "space_group": "P2/c", "property": "orbital make-up of the electronic states", "method": {"name": "r²SCAN+rVV10, with Löwdin's projections of the states", "program": "our DFT code", "known_error": "In our tests on 61 crystals, our DFT code and VASP agreed within 0.05 eV on a centre and 1 point on a share nine times in ten, but another choice of orbitals often changes a share by 10 to 60% of itself, and typically moves a centre by 0.1 eV, or by 0.3 for an early metal's d and 0.7 for a metal's p."}, "notes": ["Our DFT code projects the states on free atoms' orbitals, made orthogonal by Löwdin's method, and our own script averages over energy, so counts and shares are approximate.", "A shell's centre is the mean energy of the middle 80% of its filled states, over all its element's atoms, and its marks are the means around their 10% and 90% points. Its count includes its share of the bonds, so a formally empty shell has one too.", "Energies are from the valence-band top, and states are counted down to −17 eV. A shell may have gaps between its marks, so its centre is a mean and needn't be a level. Weight in a distant band can pull a mark far out, and the centre too.", "The shares of the highest filled and the lowest empty state are means over any states that are degenerate with them. Those within 0.3 eV can differ, since a flatter band nearby can outweigh that state.", "The rest of the states lies in shells that aren't named, such as most elements' outer s, or in no orbital, as between the atoms. Most metals' empty p shells aren't projected on, so their neighbours' counts and shares take in part of that weight.", "These states are calculated without spin–orbit coupling, which would split Br 4p, Hf 5d and Rb 4p.", "The remaining notes are on the crystal's structure and ground state.", "The gap of a halide in r²SCAN+rVV10 is typically 25 to 35% too narrow, by our tests."], "values": {"filled_shells": {"Rb 4p": {"electrons_per_atom": 6.0, "centre_eV": -9.44, "lower_mark_eV": -9.5, "upper_mark_eV": -9.4}, "Hf 5d": {"electrons_per_atom": 2.5, "centre_eV": null, "lower_mark_eV": null, "upper_mark_eV": -1.2}, "Br 4p": {"electrons_per_atom": 5.3, "centre_eV": -1.53, "lower_mark_eV": -3.1, "upper_mark_eV": -0.3}}, "shares_within_0.3_eV_of_the_valence_band_top_percent": {"Br 4p": 98, "Hf 5d": 1, "the rest": 1}, "shares_within_0.3_eV_of_the_conduction_band_bottom_percent": {"Hf 5d": 71, "Br 4p": 24, "the rest": 5}, "shares_of_the_highest_filled_state_percent": {"Br 4p": 100}, "shares_of_the_lowest_empty_state_percent": {"Hf 5d": 72, "Br 4p": 22, "the rest": 6}}, "structure": {"cell": {"a": 9.884, "b": 6.639, "c": 12.816, "beta": 112.66}, "sites": [["Rb", "2e", 0, 0.0885, 0.25], ["Hf", "4g", 0.3222, 0.2433, 0.6315], ["Br", "2f", 0.5, 0.4535, 0.25], ["Br", "4g", 0.1034, 0.3977, 0.6552], ["Br", "4g", 0.2001, 0.0884, 0.0548], ["Br", "4g", 0.2904, 0.4007, 0.4469], ["Br", "4g", 0.4124, 0.0873, 0.8464]], "relaxed_in": "r²SCAN+rVV10", "starting_structure": "a calculated one from the Materials Project"}, "ground_state": {"method": "r²SCAN+rVV10", "program": "our DFT code", "energy_above_hull_meV_per_atom": 3, "magnetic_order": "none"}, "notes_on_the_results": {"notes": ["Part of Hf 5d lies far down, among the s bands, which pull its lower mark down to −11.6 eV, and can pull its centre too, which comes out at −3.01 eV, so neither is given as a value.", "The highest energy at which Rb 4p holds most of the states is −9.40 eV, and the next band begins 5.45 eV above that."]}, "run_times": {"this_property": ["Our DFT code, r²SCAN+rVV10 single point with density of states (24 atoms, 36 k-points, 270-point k-mesh for the density of states): 80 s on 16 vCPUs (AMD EPYC)."]}}